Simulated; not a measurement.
{"formula": "La3Y13O24", "space_group": "P1", "property": "electronic permittivity and Born charges", "method": {"name": "HSE06 perturbation theory, with the ions held, on the structure from r²SCAN", "program": "dft", "known_error": "In our tests of HSE06 on 19 crystals without moments, the electronic permittivity was typically 2% from the measured one, and at worst 35% too low."}, "notes": ["The indices and the reflectance, at normal incidence, hold well below the gap and above the vibrations, and the polarisability is by Clausius and Mossotti's relation. A single permittivity is a mean over directions, and the single index and the reflectance follow from the mean electronic permittivity. The principal indices are listed lowest first, and the birefringence is their spread.", "Tensors have x along a and y in the plane of a and b, and a Born tensor is that of the atom at its site's listed position, with a row for each direction of the field. An element's sites are numbered in the structure's order.", "The structure's stability wasn't tested in HSE06.", "The remaining notes are on the crystal's structure and ground state.", "The gap in r²SCAN is typically 20 to 30% too narrow, by our tests."], "structure": {"cell": {"a": 9.263, "b": 9.329, "c": 9.332, "alpha": 109.59, "beta": 109.28, "gamma": 109.35}, "sites": [["La", "1a", 0, 0, 0], ["La", "1a", 0.0277, 0.2178, 0.7434], ["La", "1a", 0.8031, 0.5248, 0.7754], ["Y", "1a", 0.0298, 0.7141, 0.2499], ["Y", "1a", 0.0654, 0.5035, 0.5595], ["Y", "1a", 0.251, 0.4723, 0.2846], ["Y", "1a", 0.2784, 0.2477, 0.5244], ["Y", "1a", 0.2828, 0.7508, 0.0289], ["Y", "1a", 0.315, 0.0319, 0.7738], ["Y", "1a", 0.4907, 0.9922, 0.4887], ["Y", "1a", 0.5254, 0.7843, 0.8089], ["Y", "1a", 0.5292, 0.2795, 0.3062], ["Y", "1a", 0.5603, 0.4986, 0.061], ["Y", "1a", 0.7414, 0.9621, 0.2731], ["Y", "1a", 0.7752, 0.7443, 0.5192], ["Y", "1a", 0.777, 0.2506, 0.036], ["O", "1a", 0.0053, 0.2168, 0.4729], ["O", "1a", 0.0113, 0.491, 0.3025], ["O", "1a", 0.0199, 0.2714, 0.0092], ["O", "1a", 0.0481, 0.9669, 0.7537], ["O", "1a", 0.0521, 0.4916, 0.7968], ["O", "1a", 0.0568, 0.7879, 0.05], ["O", "1a", 0.2348, 0.9761, 0.4935], ["O", "1a", 0.2585, 0.221, 0.2672], ["O", "1a", 0.2725, 0.7852, 0.7898], ["O", "1a", 0.2908, 0.716, 0.2663], ["O", "1a", 0.3218, 0.2912, 0.7936], ["O", "1a", 0.3216, 0.5208, 0.5624], ["O", "1a", 0.5067, 0.7047, 0.0151], ["O", "1a", 0.5075, 0.5187, 0.2849], ["O", "1a", 0.5156, 0.0172, 0.2525], ["O", "1a", 0.5337, 0.2354, 0.0565], ["O", "1a", 0.5392, 0.2655, 0.5557], ["O", "1a", 0.5539, 0.0152, 0.757], ["O", "1a", 0.7268, 0.7386, 0.744], ["O", "1a", 0.7357, 0.9749, 0.5239], ["O", "1a", 0.7688, 0.4758, 0.9984], ["O", "1a", 0.7748, 0.0185, 0.0664], ["O", "1a", 0.8069, 0.5049, 0.5045], ["O", "1a", 0.8188, 0.7588, 0.2952]], "relaxed_in": "r²SCAN", "starting_structure": "a guess, made by putting other elements into another crystal's structure, and relaxing or resizing it with learned potentials"}, "values": {"electronic_permittivity": 3.6, "refractive_index": 1.9, "principal_refractive_indices": [1.896, 1.897, 1.898], "birefringence": 0.001, "reflectance_below_the_gap": 0.096, "electronic_polarisability_Å3_per_formula_unit": 68.9, "electronic_permittivity_tensor": [[3.6, 0, 0], [0, 3.6, 0], [0, 0, 3.6]], "born_charges_e": [{"site": "La1", "mean": 3.92, "tensor": [[3.63, -0.22, 0.07], [-0.17, 4.13, 0.32], [0.09, 0.34, 3.99]]}, {"site": "La2", "mean": 3.9, "tensor": [[3.58, 0.03, -0.2], [0.03, 4.36, -0.2], [-0.16, -0.16, 3.77]]}, {"site": "La3", "mean": 3.93, "tensor": [[3.67, 0.17, 0.18], [0.12, 3.73, -0.09], [0.12, -0.07, 4.37]]}, {"site": "Y1", "mean": 3.6, "tensor": [[3.79, 0.21, 0.18], [0.27, 3.52, 0.16], [0.15, 0.16, 3.49]]}, {"site": "Y2", "mean": 3.6, "tensor": [[3.83, 0.08, -0.27], [0.05, 3.29, -0.13], [-0.29, -0.16, 3.67]]}, {"site": "Y3", "mean": 3.6, "tensor": [[3.82, -0.25, 0.08], [-0.26, 3.67, -0.08], [0.14, -0.08, 3.3]]}, {"site": "Y4", "mean": 3.74, "tensor": [[4.03, -0.26, -0.37], [-0.13, 3.84, -0.55], [-0.39, -0.55, 3.35]]}, {"site": "Y5", "mean": 3.74, "tensor": [[4.04, 0.45, -0.03], [0.4, 2.99, 0.07], [0.09, 0.07, 4.2]]}, {"site": "Y6", "mean": 3.58, "tensor": [[3.84, -0.28, 0.16], [-0.26, 3.6, -0.1], [0.16, -0.14, 3.31]]}, {"site": "Y7", "mean": 3.59, "tensor": [[3.84, -0.01, -0.32], [-0.05, 3.32, -0.02], [-0.31, -0.04, 3.61]]}, {"site": "Y8", "mean": 3.59, "tensor": [[3.88, 0.26, 0.17], [0.24, 3.44, 0.24], [0.15, 0.2, 3.45]]}, {"site": "Y9", "mean": 3.59, "tensor": [[3.38, 0.1, -0.16], [0.08, 3.9, -0.22], [-0.09, -0.21, 3.49]]}, {"site": "Y10", "mean": 3.58, "tensor": [[3.35, -0.18, -0.01], [-0.13, 3.72, 0.31], [-0.07, 0.34, 3.67]]}, {"site": "Y11", "mean": 3.58, "tensor": [[3.32, 0.08, 0.14], [0.04, 3.41, -0.17], [0.13, -0.14, 4.01]]}, {"site": "Y12", "mean": 3.71, "tensor": [[2.83, 0.01, 0], [0.01, 4.14, 0.03], [0, -0.04, 4.15]]}, {"site": "Y13", "mean": 3.75, "tensor": [[4.04, -0.19, 0.4], [-0.27, 3.95, 0.48], [0.31, 0.48, 3.24]]}, {"site": "O1", "mean": -2.44, "tensor": [[-2.38, -0.22, -0.1], [-0.21, -2.51, -0.12], [-0.11, -0.22, -2.42]]}, {"site": "O2", "mean": -2.44, "tensor": [[-2.19, -0.01, -0.01], [0.04, -2.44, 0.26], [-0.08, 0.3, -2.68]]}, {"site": "O3", "mean": -2.51, "tensor": [[-2.44, -0.02, 0.3], [-0.01, -2.29, 0.08], [0.26, 0.02, -2.81]]}, {"site": "O4", "mean": -2.5, "tensor": [[-2.74, -0.26, 0.05], [-0.17, -2.43, 0.02], [0.01, 0.03, -2.33]]}, {"site": "O5", "mean": -2.56, "tensor": [[-2.58, 0.26, 0.07], [0.31, -2.76, -0.27], [0.07, -0.24, -2.35]]}, {"site": "O6", "mean": -2.53, "tensor": [[-2.45, 0.27, -0.11], [0.26, -2.78, 0.27], [-0.12, 0.21, -2.36]]}, {"site": "O7", "mean": -2.42, "tensor": [[-2.19, 0.03, 0], [0.06, -2.37, -0.26], [0.07, -0.24, -2.7]]}, {"site": "O8", "mean": -2.51, "tensor": [[-2.46, -0.09, -0.27], [-0.13, -2.22, -0.08], [-0.32, -0.04, -2.83]]}, {"site": "O9", "mean": -2.41, "tensor": [[-2.25, 0, 0.01], [-0.09, -2.79, -0.01], [0, 0.03, -2.2]]}, {"site": "O10", "mean": -2.42, "tensor": [[-2.16, -0.02, 0.03], [-0.09, -2.85, -0.05], [0.01, -0.01, -2.26]]}, {"site": "O11", "mean": -2.47, "tensor": [[-2.48, -0.05, -0.21], [-0.09, -2.2, -0.03], [-0.27, 0.03, -2.73]]}, {"site": "O12", "mean": -2.42, "tensor": [[-2.22, 0.02, 0], [0.06, -2.38, -0.27], [0.08, -0.22, -2.64]]}, {"site": "O13", "mean": -2.41, "tensor": [[-2.4, 0.22, -0.13], [0.23, -2.57, 0.22], [-0.08, 0.14, -2.24]]}, {"site": "O14", "mean": -2.42, "tensor": [[-2.69, -0.3, 0.07], [-0.22, -2.26, -0.02], [0, -0.03, -2.3]]}, {"site": "O15", "mean": -2.42, "tensor": [[-2.38, 0.2, 0.05], [0.29, -2.57, -0.25], [0.03, -0.19, -2.31]]}, {"site": "O16", "mean": -2.42, "tensor": [[-2.4, -0.01, 0.24], [-0.06, -2.14, 0.1], [0.24, 0.02, -2.73]]}, {"site": "O17", "mean": -2.5, "tensor": [[-2.46, -0.23, -0.2], [-0.21, -2.63, -0.35], [-0.21, -0.38, -2.42]]}, {"site": "O18", "mean": -2.4, "tensor": [[-2.22, -0.01, -0.03], [0.04, -2.33, 0.21], [-0.09, 0.26, -2.65]]}, {"site": "O19", "mean": -2.51, "tensor": [[-2.74, 0.2, 0.21], [0.12, -2.4, -0.03], [0.16, -0.03, -2.38]]}, {"site": "O20", "mean": -2.46, "tensor": [[-2.73, 0.11, -0.29], [0.1, -2.32, -0.01], [-0.21, -0.02, -2.34]]}, {"site": "O21", "mean": -2.5, "tensor": [[-2.45, -0.17, 0.2], [-0.2, -2.64, 0.29], [0.27, 0.3, -2.4]]}, {"site": "O22", "mean": -2.48, "tensor": [[-2.5, -0.17, 0.14], [-0.19, -2.58, 0.18], [0.2, 0.26, -2.37]]}, {"site": "O23", "mean": -2.44, "tensor": [[-2.69, 0.06, -0.26], [0.07, -2.3, 0.03], [-0.16, 0.04, -2.34]]}, {"site": "O24", "mean": -2.41, "tensor": [[-2.69, 0.19, 0.22], [0.11, -2.25, 0.01], [0.17, 0, -2.29]]}]}, "ground_state": {"method": "r²SCAN", "program": "dft", "energy_above_hull_meV_per_atom": 16, "magnetic_order": "none"}, "run_times": {"this_property": ["HSE06 single point (40 atoms, 8 k-points): 76 s on 16 vCPUs (Intel Xeon).", "HSE06 DFPT permittivity and Born charges with their ground state (40 atoms, 8 k-points, further k-points of its own for the field's response): 5.6 min on 32 vCPUs (Intel Xeon).", "Together these used 3.3 vCPU-hours."]}}